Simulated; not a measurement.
{"formula": "C28H20CoN8O12", "space_group": "C2", "property": "Bader charges", "method": {"name": "r²SCAN+rVV10, with Bader's analysis of the density", "program": "our DFT code", "known_error": "In our tests on over 100 crystals, our DFT code's and VASP's mean charges of an element differed by 0.01 e in the median, and by about 0.3 e at most, in perchlorates, where our DFT code's match a calculation with all the electrons."}, "notes": ["Sites are numbered by element in the order of the structure's list, and are given only where an element's atoms differ by 0.05 e or more.", "A Bader charge is not an oxidation state: in a salt it's usually smaller, and in an alloy it also counts how the atoms share the space.", "Our own script averages the atoms' charges, and gives any maximum of the density on a bond between two like atoms of a non-metal or metalloid to those atoms.", "The remaining notes are on the crystal's structure and ground state.", "Without a U, the gap in r²SCAN+rVV10 of a compound with moments on an open d shell can be several times too narrow.", "r²SCAN+rVV10 can choose the wrong magnetic order, or give one to a crystal that really has none."], "caution": "The crystal's structure or ground state is in some doubt; see the notes after the results.", "structure": {"cell": {"a": 21.456, "b": 6.297, "c": 10.77, "beta": 104.29}, "sites": [["Co", "2a", 0, -0.0039, 0], ["C", "4c", 0.0176, 0.4742, 0.4536], ["C", "4c", 0.0172, 0.8545, 0.4534], ["C", "4c", 0.0353, 0.6638, 0.4061], ["C", "4c", 0.0377, 0.3728, 0.1568], ["C", "4c", 0.0724, 0.6744, 0.3041], ["C", "4c", 0.0821, 0.812, 0.9138], ["C", "4c", 0.1228, 0.1754, 0.1966], ["C", "4c", 0.1363, 0.3463, 0.2769], ["C", "4c", 0.1257, 0.6956, 0.8493], ["C", "4c", 0.1385, 0.7858, 0.7404], ["C", "4c", 0.1521, 0.4997, 0.8933], ["C", "4c", 0.1775, 0.6786, 0.6767], ["C", "4c", 0.191, 0.3984, 0.8259], ["C", "4c", 0.2046, 0.4823, 0.7164], ["O", "4c", 0.055, 0.9787, 0.8616], ["O", "4c", 0.0705, 0.7393, 0.0149], ["O", "4c", 0.1676, 0.9557, 0.5331], ["O", "4c", 0.2047, 0.1151, 0.9659], ["O", "4c", 0.2204, 0.6771, 0.5], ["O", "4c", 0.241, 0.6156, 0.1791], ["N", "4c", 0.0609, 0.1939, 0.122], ["N", "4c", 0.0818, 0.4704, 0.2493], ["N", "4c", 0.1896, 0.7784, 0.5621], ["N", "4c", 0.2204, 0.1948, 0.8745], ["H", "4c", 0.0094, 0.4375, 0.8847], ["H", "4c", 0.0312, 0.3249, 0.4178], ["H", "4c", 0.0304, 1.0027, 0.4157], ["H", "4c", 0.0469, 0.7768, 0.2263], ["H", "4c", 0.1196, 0.7466, 0.3404], ["H", "4c", 0.1175, 0.9372, 0.706], ["H", "4c", 0.1527, 0.0419, 0.1866], ["H", "4c", 0.1433, 0.4286, 0.9789], ["H", "4c", 0.1783, 0.3925, 0.3492], ["H", "4c", 0.2344, 0.399, 0.6646]], "relaxed_in": "r²SCAN+rVV10", "starting_structure": "a measured one from the Crystallography Open Database"}, "values": {"mean_charges_e": {"Co": 1.36, "C": 0.32, "O": -0.73, "N": -0.48, "H": 0.11}, "charges_of_unlike_sites_e": {"C1": -0.03, "C2": -0.03, "C3": -0.04, "C4": 1.09, "C5": 0.36, "C6": 1.72, "C7": 0.44, "C8": 0.37, "C9": 0.02, "C10": 0.03, "C11": 0.03, "C12": 0.24, "C13": 0.25, "C14": 0.05, "O1": -1.24, "O2": -1.25, "O3": -0.46, "O4": -0.48, "O5": -0.49, "O6": -0.48, "N1": -1.32, "N2": -1.35, "N3": 0.37, "N4": 0.39, "H1": 0.14, "H2": 0.05, "H3": 0.05, "H4": 0.09, "H5": 0.08, "H6": 0.15, "H7": 0.1, "H8": 0.16, "H9": 0.13, "H10": 0.18}, "mean_basin_volumes_Å3": {"Co": 9.8, "C": 9.9, "O": 16.7, "N": 9.6, "H": 6.0}}, "ground_state": {"method": "r²SCAN+rVV10", "program": "our DFT code", "energy_above_hull_meV_per_atom": 407, "magnetic_order": "ferromagnetic", "kind_of_order_is_decided_in_this_method": false}, "notes_on_the_results": {"notes": ["The basins leave out 3% of the cell, where the density is under 0.001 electrons per bohr³.", "The remaining notes are on the crystal's structure and ground state.", "Its volume ends 8% smaller than in the measured structure from which it began. The calculation leaves out thermal and zero-point expansion.", "The magnetic order is undecided, since the lowest states are too close to rank with confidence."]}, "run_times": {"this_property": ["Our DFT code, r²SCAN+rVV10 single point with Bader charges (69 atoms, 72 k-points, spin-polarised): 5.1 min on 16 vCPUs (AMD EPYC)."]}}